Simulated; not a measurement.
{"formula": "BaGe2", "space_group": "I4_1/amd", "property": "relaxed structure and ground state", "method": {"name": "PBEsol", "program": "VASP 6.6.1", "in_general": "The crystal is relaxed with density functional theory in VASP, a plane-wave PAW code, using PBEsol, a GGA functional, with spin. DFT starts from a learned potential's guess (PET-MAD or PET-OMat) where that lies near the starting structure, and from the starting structure too where the guess goes far. A few collinear magnetic orders are tried wherever a moment survives, and the relaxation keeps the starting symmetry unless such an order lowers it. All this is at 0 K, for perfectly ordered crystals, without zero-point energy, spin–orbit coupling, a Hubbard U or long-range dispersion forces. VASP gives the energies, forces and stresses, and our own optimiser moves the atoms and the cell, with the stress corrected for the finite cutoff."}, "structure": {"origin_choice": 2, "cell": {"a": 4.725, "c": 14.592}, "sites": [["Ba", "4a", 0, 0.75, 0.125], ["Ge", "8e", 0, 0.25, 0.2911]], "relaxed_in": "PBEsol", "starting_structure": "a measured one from the Crystallography Open Database", "before_relaxation": {"space_group": "I4_1/amd", "origin_choice": 2, "cell": {"a": 4.769, "c": 14.737}, "sites": [["Ba", "4a", 0, 0.75, 0.125], ["Ge", "8e", 0, 0.25, 0.2918]]}}, "values": {"volume_Å3_per_atom": 27.15, "density_g_per_cm3": 5.76, "formation_energy_eV_per_atom": -0.563, "band_gap_eV": 0.0, "magnetic_order": "none"}, "measured": ["Measured at an unlisted temperature: a = 4.769 Å and c = 14.737 Å (Zeitschrift für Naturforschung B 35, 397, 1980; COD 7221343). That crystal was made under high pressure. The relaxed volume is 2.8% smaller. In the measured cell, the relaxed fractional coordinates put every atom within 0.01 Å of its measured place."], "notes_on_the_results": {"notes": ["Relaxed BaGe₂: space group I4_1/amd, 6 atoms in the primitive cell, 27.15 Å³ per atom, 5.76 g/cm³", "Neighbours: Ba has 12 Ge (4 at 3.38 and 8 at 3.56 Å). Ge has 3 Ge (1 at 2.45 and 2 at 2.65 Å) and 6 Ba (2 at 3.38 and 4 at 3.56 Å).", "Formation energy: −0.563 eV per atom, from bcc Ba (space group Im-3m) and Ge (space group Fd-3m).", "Magnetism: no moments survive from a start with parallel spins.", "Band gap (PBEsol): none, so it is a metal. The density of states at the Fermi level, averaged over about 0.1 eV, is 0.38 per eV per atom."]}, "run_times": {"this_calculation": ["VASP, PBEsol single point, 2 runs (6 atoms): 23 s (32 k-points, spin-polarised, light settings) and 36 s (288 k-points) on 16 vCPUs.", "The learned potential PET-OMat, finite-difference Hessian to precondition DFT's relaxation, 2 runs (6 atoms): 8 s each on 4 vCPUs (Intel Xeon).", "VASP, PBEsol relaxation, 2 runs (6 atoms, 3 steps): 73 s (147 k-points) and 1.7 min (288 k-points) on 16 vCPUs (AMD EPYC).", "VASP, PBEsol single point with band energies (6 atoms, 288 k-points, bands at 87 k-points): 63 s on 16 vCPUs (Intel Xeon).", "Together these used 81 vCPU-minutes."]}}